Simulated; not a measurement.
{"formula": "La2VIr4Si3", "space_group": "P-4m2", "property": "electric field gradients and quadrupole couplings", "method": {"name": "r²SCAN", "program": "dft", "known_error": "These runs use the DFT code's usual PAW data, as the ground state did."}, "notes": ["The gradients are for atoms at rest. Vzz is the tensor's principal value of largest size. A coupling is the size of eQVzz/h, for the isotope's tabulated quadrupole moment Q (Stone, IAEA, INDC(NDS)-0833, 2021). A site's number counts its element's sites in the structure's order.", "Spin–orbit coupling is left out, which can move the gradients at and beside Ir. In our tests it moved some heavy elements' by next to nothing, and Bi's in Bi₂Se₃ by over half.", "The remaining notes are on the crystal's structure and ground state.", "r²SCAN can give a metal moments that are too large, or that the real one lacks, and can choose the wrong order."], "caution": "Some of these results are doubtful; see the notes after them.", "structure": {"cell": {"a": 4.166, "c": 10.227}, "sites": [["La", "2g", 0, 0.5, 0.2486], ["V", "1a", 0, 0, 0], ["Ir", "1c", 0.5, 0.5, 0.5], ["Ir", "1d", 0, 0, 0.5], ["Ir", "2g", 0, 0.5, 0.8676], ["Si", "1b", 0.5, 0.5, 0], ["Si", "2g", 0, 0.5, 0.624]], "relaxed_in": "r²SCAN", "starting_structure": "a guess, made by putting other elements into another crystal's structure, and relaxing or resizing it with learned potentials"}, "values": {"sites": {"La": {"Vzz_1e21_V_per_m2": 5.77, "asymmetry": 0.74, "isotope": "139La", "quadrupole_coupling_size_MHz": 28.8, "highest_NQR_line_MHz": 5.8}, "V": {"Vzz_1e21_V_per_m2": 0.94, "asymmetry": 0.49, "isotope": "51V", "quadrupole_coupling_size_MHz": 1.18, "highest_NQR_line_MHz": 0.247}, "Ir1": {"Vzz_1e21_V_per_m2": 12.1, "asymmetry": 0.04, "Vzz_axis": "along c", "isotope": "191Ir", "quadrupole_coupling_size_MHz": 238, "highest_NQR_line_MHz": 119}, "Ir2": {"Vzz_1e21_V_per_m2": 8.73, "asymmetry": 0.01, "Vzz_axis": "along c", "isotope": "191Ir", "quadrupole_coupling_size_MHz": 172, "highest_NQR_line_MHz": 86.1}, "Ir3": {"Vzz_1e21_V_per_m2": 36.1, "asymmetry": 0.27, "Vzz_axis": "at right angles to c", "isotope": "191Ir", "quadrupole_coupling_size_MHz": 711, "highest_NQR_line_MHz": 360}, "Si1": {"Vzz_1e21_V_per_m2": -1.18, "asymmetry": 0.1}, "Si2": {"Vzz_1e21_V_per_m2": -1.74, "asymmetry": 0.12}}}, "ground_state": {"method": "r²SCAN", "program": "dft", "energy_above_hull_meV_per_atom": 12, "magnetic_order": "antiferromagnetic"}, "notes_on_the_results": {"notes": ["By Löwdin's projections in the DFT code, Ir1's d orbitals hold 8.08 electrons, and dxy + dx²−y² − (dxz + dyz)/2 − dz² is −0.21, with z along the axis of Vzz; Ir2's d orbitals hold 8.07 electrons, and dxy + dx²−y² − (dxz + dyz)/2 − dz² is −0.20, with z along the axis of Vzz; Ir3's d orbitals hold 8.06 electrons, and dxy + dx²−y² − (dxz + dyz)/2 − dz² is +0.01, with z along the axis of Vzz. These counts move charge from anions to cations, so they compare only between sites with like neighbours, and to about 0.03 electron. A positive imbalance makes Vzz more positive, but uneven p orbitals, which aren't counted, often outweigh it.", "The gradient at Ir1, Ir2 and Ir3 is less sure than the known error says.", "At La, V, Si1 and Si2, a coarser mesh of k-points may change the gradient by up to a quarter, or by 0.04 × 10²¹ V/m² where it is small.", "The gradients are those of the magnetic state, whose order, uneven filling of the orbitals or slight distortion can give a site a gradient or an asymmetry that the structure's symmetry forbids. Where it makes a site's atoms differ, the largest is given. Vzz runs from +11.4 to +12.1 at Ir1, from +31.9 to +36.1 at Ir3 and from −1.74 to −1.65 at Si2. An NQR line leaves out the hyperfine field of that order, which would split it.", "The remaining notes are on the crystal's structure and ground state.", "In its magnetic order, a distortion shifts atoms by up to 0.02 Å, which is averaged out in the structure that is given."]}, "run_times": {"this_property": ["r²SCAN single point with electric field gradients (40 atoms, 144 k-points, spin-polarised): 14 min on 16 vCPUs (Intel Xeon).", "r²SCAN single point with electric field gradients on a coarser k-mesh as a check (40 atoms, 90 k-points, spin-polarised): 6.7 min on 16 vCPUs (Intel Xeon).", "r²SCAN single point (40 atoms, 216 k-points, spin-polarised): 9.7 min on 16 vCPUs (AMD EPYC).", "Together these used 8.0 vCPU-hours."]}}